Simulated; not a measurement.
{"formula": "CaY2Ir2", "space_group": "P4/mbm", "property": "Mössbauer parameters", "of": {"nucleus": "193Ir"}, "method": {"name": "r²SCAN", "program": "dft", "known_error": "These runs use's own PAW data, which differ from the ground state's."}, "notes": ["Spin–orbit coupling is left out, which can move the gradients at and beside Ir. In our tests it moved some heavy elements' by next to nothing, and Bi's in Bi₂Se₃ by over half."], "values": {"sites": {"Ir": {"isomer_shift_mm_per_s": 2.05, "quadrupole_splitting_mm_per_s": -0.76, "Vzz_1e21_V_per_m2": -4.69, "asymmetry": 0.59, "Vzz_axis": "at right angles to c (towards a neighbouring Ir)"}}}, "structure": {"cell": {"a": 7.85, "c": 3.693}, "sites": [["Ca", "2a", 0, 0, 0], ["Y", "4h", 0.152, 0.652, 0.5], ["Ir", "4g", 0.3586, 0.8586, 0]], "relaxed_in": "r²SCAN", "starting_structure": "a calculated one from the Alexandria database"}, "ground_state": {"method": "r²SCAN", "program": "dft", "energy_above_hull_meV_per_atom": 80, "magnetic_order": "none"}, "notes_on_the_results": {"notes": ["The parameters are for atoms at rest. Velocities are for the γ ray of 73 keV. The splitting has the sign of eQVzz, for the ground level's tabulated quadrupole moment Q of +751 mb (Stone, IAEA, INDC(NDS)-0833, 2021).", "By Löwdin's projections in the DFT code, Ir's d orbitals hold 8.28 electrons, and dxy + dx²−y² − (dxz + dyz)/2 − dz² is +0.02, with z along the axis of Vzz. These counts move charge from anions to cations, so they compare only between sites with like neighbours, and to about 0.03 electron. A positive imbalance makes Vzz more positive, but uneven p orbitals, which aren't counted, often outweigh it.", "The isomer shift is against Ir metal, from the density at the nucleus by a straight line that is fitted to the measured shifts of 7 sites. So few sites make the known error itself unsure, and five of them are complex ions, which we calculated in salts of our own choice."]}, "run_times": {"this_property": ["r²SCAN single point with electric field gradients (10 atoms, 1,782 k-points): 88 s on 4 vCPUs (Intel Xeon).", "r²SCAN single point with electric field gradients on a coarser k-mesh as a check (10 atoms, 792 k-points): 69 s on 4 vCPUs (Intel Xeon).", "r²SCAN single point (10 atoms, 400 k-points): 23 s on 4 vCPUs (AMD EPYC).", "Together these used 12 vCPU-minutes."]}}